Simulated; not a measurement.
{"formula": "SrNiRuGa2", "space_group": "I-4m2", "property": "relaxed structure and formation energy", "method": {"name": "r²SCAN", "program": "dft", "known_error": "On alloys and other crystals with few anions or none in our tests, it missed measured formation enthalpies by 0.05 eV per atom and volumes by 1.5% on average. Its competing phases and elements may have used any of our builds. Put on one zero, their energies agreed within 0.13 meV per atom in nine of ten, but about one magnetic run in fifty ended in another state."}, "notes": ["A learned potential took the relaxation's first steps, and DFT finished it. No distortion of lower symmetry was looked for, except any that an order of spins or orbitals brings, so the crystal may be unstable against one.", "The hull is built from a list of measured and predicted phases of these elements, in the same method. Most of those were relaxed by a learned potential and then loosely by DFT, which in a few left the potential's cell as it was.", "In our tests the cohesive energies of 22 transition metals missed by 0.4 eV per atom on average, and a compound carries its elements' errors in proportion.", "The states at the Fermi level are averaged over about 0.1 eV.", "Our list of phases has no other structure of this formula, so none was compared."], "structure": {"cell": {"a": 4.251, "c": 10.388}, "sites": [["Sr", "2a", 0, 0, 0], ["Ni", "2c", 0, 0.5, 0.25], ["Ru", "2d", 0, 0.5, 0.75], ["Ga", "4e", 0, 0, 0.3599]], "relaxed_in": "r²SCAN", "before_relaxation": {"source": "a calculated one from the Alexandria database", "space_group": "I-4m2", "cell": {"a": 4.284, "c": 10.472}, "sites": [["Sr", "2a", 0, 0, 0], ["Ni", "2c", 0, 0.5, 0.25], ["Ru", "2d", 0, 0.5, 0.75], ["Ga", "4e", 0, 0, 0.3623]]}}, "values": {"formation_energy_eV_per_atom": -0.394, "energy_above_hull_meV_per_atom": 16, "cohesive_energy_eV_per_atom": 4.08, "band_gap_eV": 0.0, "states_at_fermi_level_per_eV_per_atom": 0.29, "unenhanced_sommerfeld_coefficient_mJ_per_K2_per_mol_of_atoms": 0.69, "density_g_per_cm3": 6.84, "volume_Å3_per_atom": 18.77, "magnetic_order": "none", "dimensions_of_bonding": 3, "is_polar": false, "nearest_neighbours_Å": {"Ni–Ga": 2.41, "Ru–Ga": 2.41, "Sr–Ga": 3.34}, "neighbours": {"Sr": "8 Ga at 3.34 Å, 4 Ni at 3.36 Å and 4 Ru at 3.36 Å", "Ni": "4 Ga at 2.41 Å, 4 Ru at 3.01 Å and 4 Sr at 3.36 Å", "Ru": "4 Ga at 2.41 Å, 4 Ni at 3.01 Å and 4 Sr at 3.36 Å", "Ga": "2 Ni at 2.41 Å, 2 Ru at 2.41 Å, 1 Ga at 2.91 Å and 4 Sr at 3.34 Å"}, "lowest_mixture_of_other_formulas": [{"formula": "Sr3Ni3Ga4", "space_group": "R3m", "share_of_atoms": 0.4, "formation_energy_eV_per_atom": -0.466, "structure_is_from": "OQMD"}, {"formula": "SrNi2Ga3", "space_group": "Cmcm", "share_of_atoms": 0.24, "formation_energy_eV_per_atom": -0.506, "structure_is_by_analogy": true}, {"formula": "SrRu2Ga3", "space_group": "Cmcm", "share_of_atoms": 0.24, "formation_energy_eV_per_atom": -0.425, "structure_is_from": "OQMD"}, {"formula": "Ru", "share_of_atoms": 0.12}], "energy_above_that_mixture_meV_per_atom": 16}, "notes_on_the_results": {"notes": ["The formation energy is relative to fcc Sr (ferromagnetic in r²SCAN, unlike the real metal; the moments lower that metal by about 8 meV per Sr atom), ferromagnetic fcc Ni, hcp Ru and α-Ga.", "No lower state came from starting with parallel or opposed spins.", "It has no gap, as the valence and conduction bands overlap, by at least 0.57 eV."]}, "run_times": {"relaxation_and_ground_state": ["The learned potential PET-OMat, first guess at the structure, which DFT may not use (5 atoms): 9 s on 4 vCPUs (AMD EPYC).", "r²SCAN single point, 11 runs: from 7 s (5 atoms, 392 k-points, light settings) to 32 s (10 atoms, 216 k-points, spin-polarised, light settings) on 4 vCPUs (AMD EPYC), summing to 2.7 min.", "r²SCAN single point (10 atoms, 256 k-points, spin-polarised, light settings): 17 s on 16 vCPUs (AMD EPYC).", "r²SCAN relaxation (5 atoms, 400 k-points, 5 steps): 17 s on 4 vCPUs (AMD EPYC).", "r²SCAN single point with band energies, 3 runs (5 atoms, 512 k-points): from 8 s (bands at 5 k-points) to 29 s (bands at 210 k-points) on 4 vCPUs (AMD EPYC), summing to 50 s.", "r²SCAN single point with band energies (5 atoms, 512 k-points, bands at 716 k-points): 13 s on 16 vCPUs (AMD EPYC).", "Together these used 24 vCPU-minutes."]}}